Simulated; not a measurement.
{"formula": "V3WIr4", "space_group": "Pmmm", "property": "Bader charges", "method": {"name": "r²SCAN, with Bader's analysis of the density", "program": "our DFT code", "known_error": "In our tests on over 100 crystals, our DFT code's and VASP's mean charges of an element differed by 0.01 e in the median, and by about 0.3 e at most, in perchlorates, where our DFT code's match a calculation with all the electrons."}, "notes": ["Sites are numbered by element in the order of the structure's list, and are given only where an element's atoms differ by 0.05 e or more.", "A Bader charge is not an oxidation state: in a salt it's usually smaller, and in an alloy it also counts how the atoms share the space.", "Our own script averages the atoms' charges, and gives any maximum of the density on a bond between two like atoms of a non-metal or metalloid to those atoms.", "Electrons between the atoms, as in an electride, count as an atom's unless the density has a maximum there.", "The values leave out spin–orbit coupling."], "caution": "The crystal's structure or ground state is in some doubt; see the notes after the results.", "values": {"mean_charges_e": {"V": 1.19, "W": 0.85, "Ir": -1.1}, "charges_of_unlike_sites_e": {"Ir1": -1.17, "Ir2": -1.03, "Ir3": -1.1}, "mean_basin_volumes_Å3": {"V": 9.2, "W": 13.3, "Ir": 17.8}}, "structure": {"cell": {"a": 3.73, "b": 3.886, "c": 7.732}, "sites": [["V", "1a", 0, 0, 0], ["V", "2r", 0, 0.5, 0.2489], ["W", "1c", 0, 0, 0.5], ["Ir", "1f", 0.5, 0.5, 0], ["Ir", "1h", 0.5, 0.5, 0.5], ["Ir", "2s", 0.5, 0, 0.2477]], "relaxed_in": "r²SCAN", "starting_structure": "a calculated one from the Alexandria database"}, "ground_state": {"method": "r²SCAN", "program": "our DFT code", "energy_above_hull_meV_per_atom": 50, "magnetic_order": "antiferromagnetic"}, "notes_on_the_results": {"notes": ["The remaining notes are on the crystal's structure and ground state.", "DFT often gives a metal weak moments that the real one lacks, so this one's may not be real."]}, "run_times": {"this_property": ["Our DFT code, r²SCAN single point with Bader charges (16 atoms, 400 k-points, spin-polarised): 79 s on 16 vCPUs (Intel Xeon)."]}}